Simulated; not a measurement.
{"formula": "ZrO", "space_group": "P-62m", "property": "orbital make-up of the electronic states", "method": {"name": "r²SCAN, with Löwdin's projections of the states", "program": "our DFT code", "known_error": "In our tests on 61 crystals, our DFT code and VASP agreed within 0.05 eV on a centre and 1 point on a share nine times in ten, but another choice of orbitals often changes a share by 10 to 60% of itself, and typically moves a centre by 0.1 eV, or by 0.3 for an early metal's d and 0.7 for a metal's p."}, "notes": ["Our DFT code projects the states on free atoms' orbitals, made orthogonal by Löwdin's method, and our own script averages over energy, so counts and shares are approximate.", "A shell's centre is the mean energy of the middle 80% of its filled states, over all its element's atoms, and its marks are the means around their 10% and 90% points. Its count includes its share of the bonds, so a formally empty shell has one too.", "What a shell has below the lowest energy that is counted, as in the 2s bands of N, O and F, is left out, so its count can be short.", "Energies are from the Fermi level, and states are counted down to −12 eV. A shell may have gaps between its marks, so its centre is a mean and needn't be a level. Weight in a distant band can pull a mark far out, and the centre too.", "Densities of states are of both spins, and are converged to about 5%, except beside narrow peaks and in dips. Those at the Fermi level are averaged over about 0.1 eV, so beside a steep edge they take in its tail.", "The rest of the states lies in shells that aren't named, such as most elements' outer s, or in no orbital, as between the atoms. Most metals' empty p shells aren't projected on, so their neighbours' counts and shares take in part of that weight."], "caution": "The crystal's structure or ground state is in some doubt; see the notes after the results.", "structure": {"cell": {"a": 5.285, "c": 3.192}, "sites": [["Zr", "1a", 0, 0, 0], ["Zr", "2d", "1/3", "2/3", 0.5], ["O", "3f", 0.4057, 0, 0]], "relaxed_in": "r²SCAN", "starting_structure": "a calculated one from the Materials Cloud three-dimensional crystals database, as copied in the data set Massive Atomic Diversity"}, "values": {"filled_shells": {"Zr 4d": {"electrons_per_atom": 2.6, "centre_eV": -3.65, "lower_mark_eV": -8.1, "upper_mark_eV": -1.0}, "O 2p": {"electrons_per_atom": 4.9, "centre_eV": -7.08, "lower_mark_eV": -8.4, "upper_mark_eV": -5.7}}, "states_at_the_fermi_level_per_eV_per_atom": 0.025, "mean_states_per_eV_per_atom_in_ranges_from_the_fermi_level": {"−1.5 to 0 eV": 0.29, "−0.3 to 0 eV": 0.046, "0 to 0.3 eV": 0.013, "0 to 1.5 eV": 0.34}, "shares_at_the_fermi_level_percent": {"Zr 4d": 68, "O 2p": 17, "the rest": 15}, "states_at_the_fermi_level_per_eV_per_atom_of_its_element": {"Zr 4d": 0.034, "O 2p": 0.008}}, "ground_state": {"method": "r²SCAN", "program": "our DFT code", "energy_above_hull_meV_per_atom": 0, "magnetic_order": "none"}, "notes_on_the_results": {"notes": ["Within 1.5 eV of the Fermi level the density of states, per eV and atom and averaged over about 0.1 eV, is highest (0.83) at the upper end of that range. Within 1.5 eV of the Fermi level it is lowest (0.011) at +0.15 eV.", "The remaining notes are on the crystal's structure and ground state.", "The ground state's bands, in r²SCAN, touch or overlap only slightly, and that functional can close a real gap."]}, "run_times": {"this_property": ["Our DFT code, r²SCAN single point with density of states (6 atoms, 704 k-points, 4,116-point k-mesh for the density of states): 19 s on 4 vCPUs (AMD EPYC)."]}}